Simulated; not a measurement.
{"formula": "Ti6Ir5Ge", "space_group": "C2/m", "property": "plasma frequency and Fermi velocity", "method": {"name": "r²SCAN", "program": "The DFT code and BoltzTraP2 26.3.1", "known_error": "In our tests on 28 metals, its plasma frequencies missed the measured ones by 13% in the median and were mostly too high, most of all in the magnets Fe and FeSn, at 1.7 and 2.6 times the measured."}, "notes": ["BoltzTraP2 interpolated the bands from 7351 irreducible k-points. The sums over the Fermi surface are at 300 K, without spin–orbit coupling, averaged over magnetic domains. The plasma frequency is Drude's, unscreened. All electrons are taken to have one mean free path λ, which isn't calculated. Correlations that make electrons heavier are left out.", "These are the figures of the magnetic order that is given, and can change much with that order.", "The remaining notes are on the crystal's structure and ground state.", "r²SCAN can give a metal moments that are too large, or that the real one lacks, and can choose the wrong order."], "structure": {"cell": {"a": 13.607, "b": 5.862, "c": 4.543, "beta": 98.12}, "sites": [["Ti", "4g", 0, 0.2509, 0], ["Ti", "8j", 0.1629, 0.2483, 0.7055], ["Ir", "2c", 0, 0, 0.5], ["Ir", "4i", 0.1733, 0, 0.2091], ["Ir", "4i", 0.3246, 0, 0.7778], ["Ge", "2d", 0, 0.5, 0.5]], "relaxed_in": "r²SCAN", "starting_structure": "a calculated one from the Alexandria database"}, "values": {"plasma_frequency_eV": 2.24, "rms_fermi_velocity_1e5_m_per_s": 2.51, "resistivity_times_mean_free_path_1e-16_ohm_m2": 27.3, "lowest_plasma_frequency_eV": 1.78, "highest_plasma_frequency_eV": 2.48, "resistivity_times_mean_free_path_along_best_axis_1e-16_ohm_m2": 24.1, "resistivity_times_mean_free_path_along_worst_axis_1e-16_ohm_m2": 37.0}, "ground_state": {"method": "r²SCAN", "program": "dft", "energy_above_hull_meV_per_atom": 50, "magnetic_order": "antiferromagnetic"}, "notes_on_the_results": {"notes": ["The plasma frequency is 2.48 eV at 12° from the normal to the ab plane, 2.38 along b and 1.78 at 12° from a, with a root mean square of 2.24. On their own k-mesh, these sums have 0.46 states per eV and atom at the Fermi level.", "The resistivity times λ is 24.1 × 10⁻¹⁶ Ω m² along b, 24.3 at 5° from the normal to the ab plane and 37.0 at 5° from a, with a harmonic mean of 27.3."]}, "run_times": {"this_property": ["r²SCAN single point with band energies, 39 runs (24 atoms, 288 k-points, spin-polarised): from 2.5 min (bands at 334 k-points) to 4.7 min (bands at 311 k-points) on 16 vCPUs (AMD EPYC), summing to 2.5 h.", "BoltzTraP2, band interpolation and Boltzmann transport, 4 runs (24 atoms, 24 bands): from 5 s (885 irreducible k-points) to 51 s (2,486 irreducible k-points) on 4 vCPUs (AMD EPYC), summing to 68 s.", "BoltzTraP2, band interpolation and Boltzmann transport (24 atoms, 24 bands, 7,351 irreducible k-points): 2.8 min on 32 vCPUs (AMD EPYC).", "Together these used 41 vCPU-hours."]}}